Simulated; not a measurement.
{"property": "capture of carriers at a defect's level", "host": "β-Ga₂O₃", "formula": "Ga2O3", "space_group": "C2/m", "defect": "C on a site of O", "symbol": "C_O", "level": "(+4/+3)", "lies_on": "site 1 of O's 3 kinds (3 Ga at a mean 1.91 Å in the crystal)", "method": "Every value is calculated by DFT, and not measured, in our plane-wave PAW DFT code. Each is under its method's name: the screened hybrid HSE06; DD-r²SCAN, which is r²SCAN with a share of 1/ε∞ = 0.265 of unscreened exact exchange; the middle-range hybrid HISS; or plain r²SCAN, whose gap is too narrow. The cell has 170 sites, on r²SCAN's lattice, with one mean-value k-point and smooth cutoffs centred on 510 eV (HSE06 and HISS) and 540 eV (DD-r²SCAN and r²SCAN). Each charge's start came from a search of many sites, shapes and spins in r²SCAN and HSE06, on an earlier build. HSE06 relaxed those starts. To find two states that a downhill path joins, one charge's structure is then given the other charge and relaxed. Each method relaxed both states at those spins, and followed each along the line through the minima, with closed shells kept unpolarised. Lower electronic states were searched for at both minima's structures, and not at the other points. The points take a looser SCF tolerance than the default, which moved a test's energy by under 0.2 meV. Where the carrier leaves its orbital on the defect, the difference of the two curves is extended as a straight line. Levels have Kumagai and Oba's correction (Phys. Rev. B 89, 195205), and count from that method's own band edges. The ions beyond the cell are added, as a second vibration that a point charge displaces, to the relaxation energies, Huang–Rhys factors, light, barriers and cross-sections. Cross-sections follow Alkauskas, Yan and Van de Walle (Phys. Rev. B 90, 075202), on each method's anharmonic curves. All take HSE06's electron–phonon coupling with the bands within 26 meV of the edge, uncorrected for the cell's charge, and a point charge's Sommerfeld factor at HSE06's harmonic mean mass. That analysis is by our own code. There is no spin–orbit coupling, dispersion term, vibrational entropy or narrowing of the gap by vibrations.", "lab_check": {"result": "This kind missed most of the marks that were set before it was compared with measurements. Only its levels passed. The figures are HSE06's, mostly for Si, Ge and GaN, and no gate oxide or silicon nitride was checked.", "levels": "Passed in HSE06 and DD-r²SCAN, and missed in the other two. 55 of 57 were found, and missed by 0.13 eV on average (10% of the gap), and by up to 0.67. DD-r²SCAN's missed by 0.13, HISS's by 0.18 and r²SCAN's by 0.28. Differences within a host missed by 0.14 eV, which is 90% of their mean size, though those over 0.2 eV had the right sign in 93% of pairs. The only three in oxides (Ga₂O₃ and ZnO) were all about 0.4 eV too shallow (34 to 71% of their depth). HSE06's gaps of GaN and AlN are 8% too narrow, and the other hybrids' 5 to 16% too wide. Oxides' gaps may be further off.", "relaxation_energies": "Missed. 20 were too large by 0.17 eV on average (53% of the measured mean), as an offset and not a factor, and the other hybrids' were larger still. In GaN about 0.07 eV of that comes from how the measured ones are defined. Changes within a host were good to 28%, and those over 0.1 eV had the right sign in 96% of pairs. Ten phonon energies were 37% too low, largely as they leave out the ions beyond the cell.", "light": "Missed. All 16 energies were too low, by 0.45 eV on average (17%; DD-r²SCAN's missed by 12% and HISS's by 11%) and by up to 1.3 in ZnO, though changes over 0.2 eV within a host all had the right sign. Ten widths in GaN were within 11% on average, but their order was unreliable.", "cross_sections": "Missed badly. 30 of 44 got a value. The 16 that release under three times their relaxation energy were off by a median factor of 10, and by up to 10⁵. The other 14 were off by a median factor of about 6,000, and by up to 10¹⁰ or more, nearly all too low, as were all 7 at attractive centres.", "barriers": "Missed. The cross-sections' own had a value for only 11, which missed by 0.02 eV on average, or as much as their size. Of the 16 classical barriers on the curves, 8 were under 0.1 eV, and the rest were 0.12 to 2.3 eV. So a high barrier or a small cross-section here doesn't show that the real capture is slow."}, "known_error": "A random sample, of 69 levels of 25 defects, was repeated in HSE06 in a cell about twice as large, at one k-point. In gaps over 2 eV the levels moved by 0.3% of the gap on average, the relaxation energies by 1.5% of their mean and the barriers by 5% of theirs. In narrower gaps those were 1.3%, 7% and 27%, the last mostly in a few cases. Cross-sections typically moved under twofold, but at worst by over 10⁵ (in Ge). By the later, fuller set of those repeats, about one in nine distances between the minima, and one in seven Huang–Rhys factors, moved by 10% or more. Searching 26 crossings in all coordinates changed their barriers by about 20% of their mean, and lowered 5 by over 0.1 eV. In a small cell, VASP's HSE06 repeated 172 sums of the two relaxation energies to 0.3% of their mean in the wider gaps, and to 0.5% in the narrower. In one more it ended in another electronic state, and was 55% higher. A barrier that rests on an extended curve is rough. Searching 61 defects again, with three times the random moves, found a lower state at 7 of their 183 stable charges (4%).", "definitions": "Q is the mass-weighted distance along the straight line from the higher charge's minimum (x = 0) to the lower's (x = 1). A charge's relaxation energy is its energy at the other's structure above its own minimum. Its phonon energy is from the cell's curvature along Q about that minimum, and its Huang–Rhys factor counts the phonons in its relaxation. A barrier on the curves is the least classical energy at which the two states meet, with the carrier at its band's edge. Tunnelling or a crossing off the line can make a real activation energy far lower, and a repulsive centre's field adds to it. Marcus's is (released − λ)²/4λ, for the mean relaxation energy λ, where the two are within twofold. A capture is inverted if it releases more than the final charge's relaxation energy. Light's energies are vertical ones, between the level and that band's edge. They're given where they lie in the gap and both charges keep the carrier on the defect, and don't show that it glows. A width is at half height, for a Gaussian. It takes one vibration along the line for all those in the cell, and so is narrower than they would give wherever soft and stiff ones both take part. A cross-section is for direct capture by many phonons alone, into one final structure, and is the coefficient over √(3kT/m), with the density-of-states mass. It leaves out capture through excited or hydrogen-like states, other vibrations, Auger capture and light, so a real one can be far larger. The carrier is taken to be in its band, though many oxides trap holes by themselves. A host's atom between the sites, with an empty site beside it, has sometimes just swung aside by about 1 Å, with its bonds whole. A small v is a vacancy.", "notes_with_values_in_HSE06_unless_they_name_another_method": ["In this host HSE06 traps a hole with no defect, about 0.24 eV from its band's edge. So a defect binds one only by as much as its level is deeper than that.", "Some of these results are doubtful; see the notes after them."], "band_gap_eV": {"HSE06": 4.21, "DD-r²SCAN": 5.54, "HISS": 5.39, "r²SCAN": 3.02}, "level_above_valence_band_eV": {"HSE06": 2.25, "DD-r²SCAN": 2.86, "HISS": 2.89, "r²SCAN": 1.27}, "distance_between_the_minima_u½Å": {"HSE06": 3.0, "DD-r²SCAN": 3.02, "HISS": 3.06, "r²SCAN": 2.93}, "longest_move_of_an_atom_Å": {"HSE06": 0.2, "DD-r²SCAN": 0.2, "HISS": 0.2, "r²SCAN": 0.19}, "part_of_each_relaxation_energy_from_ions_beyond_the_cell_eV": 0.3, "states": [{"charge": 4, "net_spin_μB": 0, "structure_in_HSE06": "One C lies between the sites, with 2 O at 1.28 Å and 1 Ga at 2.07 Å. A 3-fold site of O is empty, 1.74 Å from the C. Of the host's other atoms, these have drawn apart: O–Ga from 1.94 to 2.68 Å and Ga–O from 1.94 to 3.04 Å.", "relaxation_energy_eV": {"HSE06": 1.59, "DD-r²SCAN": 1.67, "HISS": 1.71, "r²SCAN": 1.46}, "phonon_energy_meV": {"HSE06": 34, "DD-r²SCAN": 35, "HISS": 34, "r²SCAN": 33}, "Huang_Rhys_factor": {"HSE06": 42.0, "DD-r²SCAN": 43.0, "HISS": 45.0, "r²SCAN": 38.0}}, {"charge": 3, "net_spin_μB": 1, "structure_in_HSE06": "One C lies between the sites, with 2 O at 1.37 to 1.40 Å and 1 Ga at 2.01 Å. A 3-fold site of O is empty, 1.55 Å from the C. Of the host's other atoms, these have drawn apart: O–Ga from 1.94 to 2.57 Å and Ga–O from 1.94 to 2.95 Å.", "relaxation_is_a_rough_one_from_an_extended_curve_in": "r²SCAN", "relaxation_energy_eV": {"HSE06": 1.45, "DD-r²SCAN": 1.59, "HISS": 1.63, "r²SCAN": 1.4}, "phonon_energy_meV": {"HSE06": 37, "DD-r²SCAN": 37, "HISS": 37, "r²SCAN": 36}, "Huang_Rhys_factor": {"HSE06": 35.0, "DD-r²SCAN": 38.0, "HISS": 39.0, "r²SCAN": 34.0}}], "electron_capture": {"reaction": "C_O(+4) + e⁻ → C_O(+3)", "centre": "attractive", "energy_released_eV": {"HSE06": 1.96, "DD-r²SCAN": 2.68, "HISS": 2.5, "r²SCAN": 1.76}, "barrier_rests_on_an_extended_curve_in": "HSE06, DD-r²SCAN, HISS and r²SCAN", "barrier_on_the_curves_eV": {"HSE06": 0.07, "r²SCAN": 0.02}, "Marcus's_barrier_eV": {"HSE06": 0.03, "DD-r²SCAN": 0.17, "HISS": 0.1, "r²SCAN": 0.02}, "emitted_light_eV": {"HSE06": 0.51, "DD-r²SCAN": 1.09, "HISS": 0.87}, "its_width_at_0_K_eV": {"DD-r²SCAN": 0.56, "HISS": 0.57}, "absorbed_light_that_frees_the_carrier_eV": {"HSE06": 3.55, "DD-r²SCAN": 4.35, "HISS": 4.21}, "doubts_on_the_cross_section": "A value over 1.6e-13 cm² passes what s-wave scattering allows at 300 K, so it only shows that the capture is very fast.", "direct_multiphonon_cross_section_at_300_K_cm²": {"HSE06": 1.1e-13, "DD-r²SCAN": 1.8e-15, "HISS": 1.6e-14, "r²SCAN": 3.2e-13}, "its_range_among_the_hybrids_in_decades": 1.8, "in_HSE06": {"coupling_eV_per_u½Å": 0.045, "coupling_taken_at": "C_O(+3)", "Sommerfeld_factor_at_300_K": 31.0, "coefficient_at_300_K_cm³_per_s": 2.5e-06, "cross_section_cm²": {"150 K": 1.5e-13, "450 K": 1.1e-13}, "its_activation_energy_near_300_K_eV": 0.0}}, "hole_capture": {"reaction": "C_O(+3) + h⁺ → C_O(+4)", "centre": "repulsive", "energy_released_eV": {"HSE06": 2.25, "DD-r²SCAN": 2.86, "HISS": 2.89, "r²SCAN": 1.27}, "barrier_on_the_curves_eV": {"HSE06": 0.08, "r²SCAN": 0.01}, "Marcus's_barrier_eV": {"HSE06": 0.09, "DD-r²SCAN": 0.23, "HISS": 0.22, "r²SCAN": 0.0}, "emitted_light_eV": {"HSE06": 0.66, "DD-r²SCAN": 1.19, "HISS": 1.18}, "its_width_at_0_K_eV": {"DD-r²SCAN": 0.63, "HISS": 0.64}, "absorbed_light_that_frees_the_carrier_eV": {"HSE06": 3.69, "DD-r²SCAN": 4.45, "HISS": 4.52}, "doubts_on_the_cross_section": "A point charge overstates the repulsion of so heavy or weakly screened a carrier.", "direct_multiphonon_cross_section_at_300_K_cm²": {"HSE06": "under 1e-24", "DD-r²SCAN": "under 1e-24", "HISS": "under 1e-24", "r²SCAN": "under 1e-24"}, "in_HSE06": {"coupling_eV_per_u½Å": 0.0071, "coupling_taken_at": "C_O(+4)", "Sommerfeld_factor_at_300_K": 1.7e-12}}, "agreement_between_methods": {"the_level_lies": {"in the gap's upper half": "HSE06, DD-r²SCAN and HISS", "in the gap's lower half": "r²SCAN"}, "the_lower_barrier_on_the_curves_is": {"neither, within 0.05 eV or both too high": "HSE06, DD-r²SCAN and r²SCAN", "the electron's": "HISS"}, "the_electron's_capture_is": {"inverted": "HSE06, DD-r²SCAN, HISS and r²SCAN"}, "the_hole's_capture_is": {"inverted": "HSE06, DD-r²SCAN and HISS", "not inverted": "r²SCAN"}, "range_of_λ_among_the_hybrids_as_percent_of_its_mean": 10}, "atoms_in_HSE06": {"orbital_that_takes_the_carrier": "By Löwdin's projections at x = 0.5 and one k-point, which can make like atoms differ, it has 54% on C1 (mostly p), 11% on O2 (mostly p) and 10% on O1 (mostly p), and 1% on the half of the atoms that is furthest from the defect.", "bonds_and_near_distances_that_change_most_Å_from_+4_to_+3": ["Ga4–O2 2.140 → 1.950", "Ga3–O2 2.224 → 2.038", "O2–C1 1.284 → 1.398", "O3–Ga6 2.375 → 2.270", "Ga5–O1 2.296 → 2.203", "O1–C1 1.275 → 1.367"], "columns": "atom | place at x = 0, in Å from the defect's middle | move to x = 1, in Å | moments at x = 0 and 1, in μB | Bader charges likewise", "nearest_atoms": ["C1 | 0.40 0.65 -0.41 | -0.07 -0.12 0.14 | 0.00 0.51 | 1.28 0.61", "O1 | 1.67 0.60 -0.50 | 0.00 0.03 -0.04 | 0.00 0.10 | -1.31 -1.28", "O2 | -0.12 1.70 0.10 | -0.06 0.06 0.02 | 0.00 0.12 | -1.30 -1.26", "Ga1 | -0.82 -0.57 -1.56 | 0.00 0.02 0.05 | 0.00 0.04 | 1.85 1.83", "Ga2 | -0.81 -2.38 1.79 | 0.01 0.03 -0.01 | 0.00 0.01 | 2.01 2.01", "Ga3 | -0.94 0.93 2.02 | 0.09 0.01 -0.16 | 0.00 0.05 | 2.01 2.01", "Ga4 | -1.01 2.38 -1.72 | 0.05 -0.03 0.15 | 0.00 0.03 | 1.97 1.98", "O3 | 1.04 -2.02 2.15 | 0.03 -0.05 0.04 | 0.00 0.01 | -1.34 -1.34", "Ga5 | 2.41 -0.80 -2.16 | -0.04 0.04 0.06 | 0.00 0.01 | 2.05 2.05", "Ga6 | 0.96 -3.76 3.77 | 0.01 0.03 -0.03 | 0.00 0.00 | 2.04 2.05"]}, "curves_in_HSE06": {"columns": "x | Q in u½Å | the cell's energy in eV above its own minimum, of C_O(+4) | of C_O(+3). Brackets mark a point that the curve leaves out, as one charge's electrons are changing their state there or before it, and a dash one that wasn't obtained.", "points": ["-1.59 | -4.76 | 2.570 | –", "-1.13 | -3.38 | 1.376 | –", "-0.72 | -2.15 | 0.583 | –", "-0.33 | -1.00 | 0.132 | (1.556)", "0.00 | 0.00 | 0.000 | 1.149", "0.25 | 0.75 | 0.078 | 0.710", "0.50 | 1.50 | 0.316 | 0.333", "0.75 | 2.25 | 0.719 | 0.087", "1.00 | 3.00 | 1.289 | 0.000", "1.32 | 3.95 | 2.252 | 0.153", "1.63 | 4.88 | 3.406 | 0.611", "1.94 | 5.82 | 4.736 | 1.410", "2.27 | 6.79 | (6.186) | 2.609"]}, "host_crystal": {"primitive_cell_Å": ["0.0000 3.0398 0.0000", "-1.3888 0.0000 5.6410", "6.1283 -1.5199 0.0022"], "supercell_matrix": [[-2, -2, -1], [-4, 1, 0], [1, -1, -2]], "nearest_image_Å": 12.6, "means_over_directions_in_r²SCAN": {"optical_permittivity": 3.78, "static_permittivity": 11.0, "mean_longitudinal_optical_phonon_meV": 80}, "masses_of_one_band_and_valley_in_HSE06": {"electron": {"density_of_states": 0.27, "harmonic_mean": 0.27}, "hole": {"density_of_states": 3.7, "harmonic_mean": 3.6}}}, "notes_on_the_results": {"notes_with_values_in_HSE06_unless_they_name_another_method": ["This C_O(+4) lies 0.21 eV above the lowest that was found at that charge, which lies on site 3 of O's 3 kinds (3 Ga at a mean 1.87 Å in the crystal). The level between the two charges' lowest states, which needs a change of site, is at 2.46 eV from the valence band's edge.", "In C_O(+4), C has left its site.", "In C_O(+3), C has left its site.", "C_O(+3) is never the lowest charge (a negative U), by at least 0.15 eV: +4 and 0 are equal at 2.31 eV from the valence band's edge, though their lowest states and its own aren't all on one kind of site.", "In HSE06, DD-r²SCAN, HISS and r²SCAN the charge correction of C_O(+4) is large or fits poorly, so the level is less sure."]}, "run_times": ["HSE06 relaxation and search for lower electronic states in our DFT code, 4 runs (170 atoms): 23 to 28 s each on one H100.", "HSE06 in our DFT code: both charges' relaxations, the points of both curves, and the searches for lower electronic states (170 atoms): 165 s on one H100.", "HSE06 relaxation of the perfect supercell, and band edges in the primitive cell, in our DFT code (170 atoms): 19 s on one H200.", "HSE06 electron–phonon couplings with the band edges in our DFT code (170 atoms): 170 s on one H100.", "DD-r²SCAN in our DFT code: both charges' relaxations, the points of both curves, and the searches for lower electronic states (170 atoms): 226 s on one H100.", "DD-r²SCAN relaxation of the perfect supercell, and band edges in the primitive cell, in our DFT code (170 atoms): 17 s on one H200.", "HISS in our DFT code: both charges' relaxations, the points of both curves, and the searches for lower electronic states (170 atoms): 218 s on one H100.", "HISS relaxation of the perfect supercell, and band edges in the primitive cell, in our DFT code (170 atoms): 51 s on one H200.", "r²SCAN in our DFT code: both charges' relaxations, the points of both curves, and the searches for lower electronic states (170 atoms): 1,938 s on 32 vCPUs (Intel Xeon).", "r²SCAN relaxation of the perfect supercell, and band edges in the primitive cell, in our DFT code (170 atoms): 20 s on 32 vCPUs (AMD EPYC)."]}